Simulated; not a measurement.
{"formula": "Zr", "space_group": "P6_3/mmc", "property": "electric field gradients and quadrupole couplings", "method": {"name": "r²SCAN", "program": "dft", "known_error": "In our tests on 74 crystals, 83 quadrupole couplings of various elements lay typically 10% from the measured ones, and within 25% four times in five, though small ones can be far off."}, "notes": ["The gradients are for atoms at rest. Vzz is the tensor's principal value of largest size. A coupling is the size of eQVzz/h, for the isotope's tabulated quadrupole moment Q (Stone, IAEA, INDC(NDS)-0833, 2021). A site's number counts its element's sites in the structure's order."], "caution": "The crystal's structure or ground state is in some doubt; see the notes after the results.", "structure": {"cell": {"a": 3.229, "c": 15.593}, "sites": [["Zr", "2b", 0, 0, 0.25], ["Zr", "4f", "1/3", "2/3", 0.0826]], "relaxed_in": "r²SCAN", "starting_structure": "a calculated one from the Alexandria database"}, "values": {"sites": {"Zr1": {"Vzz_1e21_V_per_m2": 2.02, "asymmetry": 0.01, "Vzz_axis": "along c", "isotope": "91Zr", "quadrupole_coupling_size_MHz": 8.6, "highest_NQR_line_MHz": 2.58}, "Zr2": {"Vzz_1e21_V_per_m2": 2.57, "asymmetry": 0.02, "Vzz_axis": "along c", "isotope": "91Zr", "quadrupole_coupling_size_MHz": 10.9, "highest_NQR_line_MHz": 3.28}}}, "ground_state": {"method": "r²SCAN", "program": "dft", "energy_above_hull_meV_per_atom": 66, "magnetic_order": "none"}, "notes_on_the_results": {"notes": ["The remaining notes are on the crystal's structure and ground state.", "The crystal's relaxation began in space group Cmcm with 6 atoms in the primitive cell, and ended within 0.03 Å of the higher symmetry of space group P6_3/mmc.", "Started from a learned potential's guess instead, DFT relaxes the crystal into another form, with space group P6_3/mmc and 23.49 Å³ per atom, which is 53 meV per atom lower.", "Another structure of this formula, a measured one (COD 9008523) in space group P6_3/mmc too but with its atoms arranged differently, lies 53 meV per atom below the crystal."]}, "run_times": {"this_property": ["r²SCAN single point with electric field gradients (6 atoms, 3,000 k-points): 8 s on 16 vCPUs (AMD EPYC).", "r²SCAN single point with electric field gradients (6 atoms, 1,280 k-points): 37 s on 4 vCPUs (Intel Xeon).", "Together these used 4.6 vCPU-minutes."]}}